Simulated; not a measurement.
{"formula": "Y3VO7", "space_group": "C222_1", "property": "large polarons", "method": {"name": "r²SCAN, by Fröhlich's model and Feynman's solution of it, from the band masses, the Born charges and the vibrations at Γ", "program": "dft", "known_error": "In our tests on six simple semiconductors and halides, the electrons' coupling lay within 20% of the value that follows from measurements in five (listed by Devreese, arXiv:cond-mat/0004497) and was half of it in CuCl (whose measured phonon we took from memory), and holes, edges of d or f bands and compounds of Pb, Bi or Po weren't tested."}, "notes": ["Masses are in electron masses, at the polar phonons' energy from each band edge, and α is the Fröhlich coupling. The model leaves out short-range forces, which can trap a carrier whatever its α.", "Here k is in the reciprocal vectors of the cell that is given.", "The remaining notes are on the crystal's structure and ground state.", "The gap in r²SCAN is typically 20 to 30% too narrow, by our tests."], "caution": "Some of these results are doubtful; see the notes after them.", "values": {"electron_frohlich_coupling": null, "electron_polaron_binding_meV": null, "electron_polaron_mass_m_e": null, "hole_frohlich_coupling": null, "hole_polaron_binding_meV": null, "hole_polaron_mass_m_e": null, "mean_longitudinal_polar_phonon_meV": null}, "structure": {"cell": {"a": 7.475, "b": 10.297, "c": 7.247}, "sites": [["Y", "4a", 0.05, 0, 0], ["Y", "8c", 0.2308, 0.2721, 0.7623], ["V", "4a", 0.5089, 0, 0], ["O", "4b", 0, 0.1292, 0.25], ["O", "4b", 0, 0.5578, 0.25], ["O", "4b", 0, 0.8596, 0.25], ["O", "8c", 0.164, 0.3763, 0.0478], ["O", "8c", 0.1975, 0.3767, 0.4792]], "relaxed_in": "r²SCAN", "starting_structure": "a guess, made by putting other elements into another crystal's structure, and relaxing or resizing it with learned potentials"}, "ground_state": {"method": "r²SCAN", "program": "dft", "energy_above_hull_meV_per_atom": 71, "magnetic_order": "none"}, "notes_on_the_results": {"notes": ["A vibration at Γ is imaginary, at 283i cm⁻¹, so the crystal would distort. That vibration's kinetic energy is 77% V and 21% O.", "ε∞ is 5.22. What follows is for the undistorted crystal, and leaves out any vibration that stays imaginary with the long wave's own field. By the others, 1/ε∞ − 1/ε₀, as a mean over directions, is 0.174. The longitudinal polar modes that screen most lie between 40 and 96 meV. Of all this, only ε∞ counts as a value.", "Electrons, at Γ: the conductivity mass is 1.5, and α uses ⟨√m⟩² = 2.1. Summed over the polar modes, α is 3.52, and with a mean phonon of 71 meV the length √(ħ/2mω) is 5.1 Å. The polaron is bound by 263 meV, and its mass is 3.7. With the band's anisotropy, the coupling is taken to add to the polaron's mass as α = 3.98 would in a round band. By direction and band, the masses run from about 0.92 to 9.6 or more, so one mass stands for them only roughly. So heavy a carrier, with so short a length, may really be a small polaron, which this model doesn't describe. None of these numbers for the electrons counts as a value, since the crystal would distort.", "Holes, at the zone-boundary point k = (0, 1, 0): the conductivity mass is 1.7, and α uses ⟨√m⟩² = 1.9. Summed over the polar modes, α is 3.39, and with a mean phonon of 71 meV the length √(ħ/2mω) is 5.4 Å. The polaron is bound by 251 meV, and its mass is 3.9. So heavy a carrier, with so short a length, may really be a small polaron, which this model doesn't describe. Another valley at Γ, 0.12 eV further from the gap, is left out. None of these numbers for the holes counts as a value, since the crystal would distort.", "The remaining notes are on the crystal's structure and ground state.", "An estimate puts this formula's other structure higher. It rests on a stored DFT result in the DFT code's r²SCAN+rVV10, shifted by a fit to the scale of the DFT code's r²SCAN. Only the shift depends on a structure that a learned potential relaxed."]}, "run_times": {"this_property": ["r²SCAN DFPT Γ-point phonons, permittivity and Born charges with their ground state (22 atoms, 60 k-points, further k-points of its own for the field's response): 1.9 min on 16 vCPUs (AMD EPYC).", "r²SCAN single point with band energies, 2 runs (22 atoms, 36 k-points, bands at 56 k-points): 16 to 18 s each on 16 vCPUs (AMD EPYC).", "r²SCAN single point with band energies, 5 runs (22 atoms, 36 k-points): from 19 s (bands at 4 k-points) to 25 s (bands at 10 k-points) on 4 vCPUs (AMD EPYC), summing to 1.8 min.", "Together these used 47 vCPU-minutes."]}}